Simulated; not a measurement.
{"formula": "Ba2MgS3", "space_group": "Pnma", "property": "phonon spectrum", "method": {"name": "harmonic phonons by finite displacements in r²SCAN+rVV10", "program": "The DFT code for the forces and phonopy 4.13 for the interpolation, with our own scripts for the force constants and sums", "known_error": "In our tests of r²SCAN on insulators without moments, the highest optical frequency at Γ, without any longitudinal shift, was typically 1.3% from the measured one (91 crystals) and the entropy at 298 K 1.2% (62), with nine in ten within about 6 and 4%, but one soft polar mode was 30% too low."}, "notes": ["The force constants are from frozen waves at 8 distinct wavevectors, on a superlattice that is at least 8 Å across.", "The LO–TO splitting is from Born charges and ε∞ found by perturbation theory with r²SCAN.", "The optical frequencies at Γ are without the shift of the longitudinal modes.", "On a superlattice under 10 Å across the displacements may be off by 5% or more, since it has few of the long waves on which they rest.", "The sums over the modes are given whether or not the crystal survives to each temperature, and leave out anharmonicity and thermal expansion.", "An instability between the calculated wavevectors could be missed, as could a weak one to a uniform strain.", "The Debye temperature is that of a Debye spectrum with the same mean frequency, and can lie far from the usual one, which rests on the sound waves.", "The dispersion's lines are in the reciprocal axes of the conventional cell, and run from Γ up to the wave that doubles the primitive cell. A point with * is interpolated, which is least sure for the lowest branches, and can make a real mode imaginary. At ζ = 0 the longitudinal modes have their shift for that direction. On a superlattice under 10 Å across, a low mode with * can be off by half or more, as one was in our test of HfVGe.", "Wavevectors q are in the reciprocal axes of the conventional cell.", "The remaining notes are on the crystal's structure and ground state.", "The gap in r²SCAN+rVV10 is typically 20 to 30% too narrow, by our tests."], "values": {"has_imaginary_modes": false, "highest_frequency_cm-1": 379, "optical_frequencies_at_gamma_cm-1": [39, 46, 48, 52, 65, 67, 68, 70, 70, 73, 75, 76, 83, 87, 88, 90, 90, 100, 108, 111, 115, 125, 129, 132, 134, 135, 135, 135, 137, 137, 140, 140, 150, 168, 170, 171, 172, 176, 176, 180, 184, 184, 188, 188, 189, 192, 193, 208, 209, 210, 230, 239, 243, 263, 265, 267, 270, 306, 307, 311, 311, 325, 326, 331, 344, 345, 358, 358, 368], "highest_longitudinal_frequency_at_gamma_cm-1": 379, "frequencies_at_zone_boundary_cm-1": {"q = (0, 0, 1/2)": [24, 24, 25, 25, 42, 42, 62, 62, 62, 62, 68, 68, 76, 76, 77, 77, 87, 87, 95, 95, 105, 105, 112, 112, 131, 131, 132, 132, 134, 134, 139, 139, 140, 140, 147, 147, 170, 170, 176, 176, 177, 177, 184, 184, 185, 185, 188, 188, 193, 193, 209, 209, 227, 227, 247, 247, 265, 265, 268, 268, 306, 306, 311, 311, 326, 326, 344, 344, 358, 358, 368, 368], "q = (1/2, 0, 1/2)": [45, 45, 49, 49, 53, 53, 54, 54, 71, 71, 75, 75, 75, 75, 76, 76, 83, 83, 86, 86, 99, 99, 112, 112, 127, 127, 131, 131, 133, 133, 137, 137, 142, 142, 150, 150, 172, 172, 174, 174, 176, 176, 181, 181, 185, 185, 188, 188, 199, 199, 214, 214, 230, 230, 233, 233, 267, 267, 270, 270, 307, 307, 311, 311, 324, 324, 327, 327, 367, 367, 376, 376], "q = (1/2, 0, 0)": [45, 45, 48, 48, 56, 56, 56, 56, 68, 68, 73, 73, 75, 75, 77, 77, 79, 79, 95, 95, 98, 98, 111, 111, 126, 126, 132, 132, 132, 132, 137, 137, 139, 139, 151, 151, 172, 172, 174, 174, 175, 175, 182, 182, 185, 185, 188, 188, 200, 200, 214, 214, 228, 228, 234, 234, 266, 266, 271, 271, 307, 307, 311, 311, 324, 324, 327, 327, 366, 366, 376, 376], "q = (0, 1/2, 1/2)": [65, 65, 72, 72, 73, 73, 75, 75, 76, 76, 79, 79, 82, 82, 85, 85, 94, 94, 100, 100, 100, 100, 125, 125, 143, 143, 147, 147, 157, 157, 158, 158, 160, 160, 163, 163, 169, 169, 170, 170, 186, 186, 197, 197, 198, 198, 204, 204, 210, 210, 220, 220, 221, 221, 233, 233, 280, 280, 283, 283, 303, 303, 304, 304, 316, 316, 322, 322, 338, 338, 340, 340], "q = (0, 1/2, 0)": [67, 67, 70, 70, 72, 72, 74, 74, 78, 78, 80, 80, 80, 80, 85, 85, 94, 94, 97, 97, 103, 103, 124, 124, 143, 143, 148, 148, 156, 156, 156, 156, 161, 161, 163, 163, 169, 169, 169, 169, 186, 186, 197, 197, 198, 198, 202, 202, 213, 213, 217, 217, 222, 222, 233, 233, 280, 280, 283, 283, 303, 303, 304, 304, 316, 316, 322, 322, 338, 338, 340, 340], "q = (1/2, 1/2, 0)": [71, 71, 71, 71, 74, 74, 74, 74, 78, 78, 78, 78, 83, 83, 83, 83, 97, 97, 97, 97, 112, 112, 112, 112, 146, 146, 146, 146, 158, 158, 158, 158, 162, 162, 162, 162, 166, 166, 166, 166, 192, 192, 192, 192, 201, 201, 201, 201, 217, 217, 217, 217, 225, 225, 225, 225, 282, 282, 282, 282, 304, 304, 304, 304, 318, 318, 318, 318, 339, 339, 339, 339], "q = (1/2, 1/2, 1/2)": [71, 71, 71, 71, 74, 74, 74, 74, 78, 78, 78, 78, 83, 83, 83, 83, 97, 97, 97, 97, 112, 112, 112, 112, 145, 145, 145, 145, 159, 159, 159, 159, 161, 161, 161, 161, 166, 166, 166, 166, 192, 192, 192, 192, 200, 200, 200, 200, 217, 217, 217, 217, 225, 225, 225, 225, 282, 282, 282, 282, 304, 304, 304, 304, 318, 318, 318, 318, 339, 339, 339, 339]}, "dispersion_cm-1": {"(ζ, 0, 0)": {"ζ = 0": [0, 0, 0, 39, 46, 48, 52, 65, 67, 69, 70, 70, 73, 75, 76, 83, 87, 88, 90, 90, 101, 108, 111, 115, 125, 129, 134, 135, 135, 135, 136, 137, 140, 141, 150, 160, 168, 170, 171, 172, 176, 177, 180, 184, 184, 187, 188, 189, 192, 208, 209, 210, 220, 230, 239, 245, 263, 265, 267, 275, 306, 307, 311, 311, 326, 326, 331, 344, 358, 358, 368, 379], "ζ = 1/4*": [24, 27, 40, 49, 49, 50, 54, 62, 64, 66, 67, 72, 75, 77, 77, 83, 84, 89, 91, 92, 100, 105, 106, 114, 126, 128, 130, 133, 135, 136, 136, 138, 139, 140, 149, 157, 170, 172, 172, 174, 175, 176, 180, 185, 185, 187, 187, 188, 195, 203, 212, 214, 221, 230, 237, 240, 264, 266, 268, 274, 307, 307, 311, 311, 323, 326, 329, 334, 363, 364, 372, 378], "ζ = 1/2": [45, 45, 48, 48, 56, 56, 56, 56, 68, 68, 73, 73, 75, 75, 77, 77, 79, 79, 95, 95, 98, 98, 111, 111, 126, 126, 132, 132, 132, 132, 137, 137, 139, 139, 151, 151, 172, 172, 174, 174, 175, 175, 182, 182, 185, 185, 188, 188, 200, 200, 214, 214, 228, 228, 234, 234, 266, 266, 271, 271, 307, 307, 311, 311, 324, 324, 327, 327, 366, 366, 376, 376]}, "(0, ζ, 0)": {"ζ = 0": [0, 0, 0, 39, 46, 48, 52, 65, 67, 69, 70, 70, 73, 75, 76, 83, 87, 88, 90, 90, 101, 108, 111, 115, 125, 129, 132, 134, 135, 135, 137, 137, 140, 141, 144, 150, 169, 170, 171, 172, 176, 177, 180, 184, 187, 188, 189, 192, 193, 208, 209, 210, 224, 230, 239, 243, 263, 265, 267, 270, 306, 311, 311, 325, 326, 331, 344, 345, 358, 358, 358, 368], "ζ = 1/4*": [50, 53, 54, 60, 62, 71, 72, 76, 76, 77, 77, 78, 82, 83, 87, 88, 91, 92, 93, 94, 95, 97, 103, 104, 133, 135, 137, 139, 142, 143, 143, 144, 156, 161, 166, 167, 171, 172, 173, 177, 188, 191, 191, 193, 194, 195, 197, 199, 207, 208, 210, 216, 226, 228, 230, 231, 254, 255, 256, 258, 310, 313, 316, 322, 324, 330, 337, 338, 341, 343, 350, 352], "ζ = 1/2": [67, 67, 70, 70, 72, 72, 74, 74, 78, 78, 80, 80, 80, 80, 85, 85, 94, 94, 97, 97, 103, 103, 124, 124, 143, 143, 148, 148, 156, 156, 156, 156, 161, 161, 163, 163, 169, 169, 169, 169, 186, 186, 197, 197, 198, 198, 202, 202, 213, 213, 217, 217, 222, 222, 233, 233, 280, 280, 283, 283, 303, 303, 304, 304, 316, 316, 322, 322, 338, 338, 340, 340]}, "(0, 0, ζ)": {"ζ = 0": [0, 0, 0, 39, 46, 48, 52, 65, 67, 69, 70, 70, 73, 75, 76, 83, 87, 88, 90, 90, 101, 108, 111, 115, 129, 132, 133, 135, 135, 135, 137, 137, 140, 141, 145, 150, 168, 170, 171, 176, 177, 180, 184, 184, 185, 187, 188, 189, 192, 193, 209, 210, 224, 230, 243, 250, 264, 265, 267, 270, 306, 307, 311, 311, 325, 326, 343, 345, 358, 358, 368, 369], "ζ = 1/4*": [13, 13, 22, 34, 37, 56, 56, 60, 65, 67, 67, 69, 74, 76, 77, 80, 87, 88, 90, 98, 99, 108, 112, 114, 130, 132, 133, 133, 135, 135, 137, 139, 140, 140, 146, 149, 169, 171, 172, 176, 177, 182, 183, 184, 184, 188, 188, 188, 192, 193, 209, 210, 224, 229, 244, 249, 264, 266, 266, 269, 306, 307, 311, 311, 325, 326, 344, 345, 358, 358, 368, 369], "ζ = 1/2": [24, 24, 25, 25, 42, 42, 62, 62, 62, 62, 68, 68, 76, 76, 77, 77, 87, 87, 95, 95, 105, 105, 112, 112, 131, 131, 132, 132, 134, 134, 139, 139, 140, 140, 147, 147, 170, 170, 176, 176, 177, 177, 184, 184, 185, 185, 188, 188, 193, 193, 209, 209, 227, 227, 247, 247, 265, 265, 268, 268, 306, 306, 311, 311, 326, 326, 344, 344, 358, 358, 368, 368]}}, "density_of_states": {"bin_width_cm-1": 20, "percent_of_modes": [0, 1, 3, 14, 10, 5, 6, 8, 9, 10, 6, 5, 2, 3, 0, 6, 6, 3, 1]}, "mean_frequency_cm-1": 176, "mean_frequency_by_element_cm-1": {"Ba": 91, "Mg": 265, "S": 203}, "debye_temperature_of_the_mean_frequency_K": 337, "widest_gap_cm-1": 17, "branch_groups": [{"branches": 60, "range_cm-1": [0, 284], "kinetic_energy_percent": {"S": 52, "Ba": 40}}, {"branches": 12, "range_cm-1": [301, 379], "kinetic_energy_percent": {"Mg": 60, "S": 39}}], "zero_point_energy_meV_per_atom": 32.7, "vibrational_free_energy_meV_per_atom": {"50 K": 32, "100 K": 28, "200 K": 9, "298 K": -21, "600 K": -155, "1000 K": -392}, "vibrational_entropy_J_per_K_mol_atoms": {"50 K": 3.9, "100 K": 11.7, "200 K": 24.7, "298 K": 33.6, "600 K": 50.4, "1000 K": 63.0}, "isochoric_heat_capacity_J_per_K_mol_atoms": {"50 K": 7.5, "100 K": 15.3, "200 K": 21.4, "298 K": 23.2, "600 K": 24.5, "1000 K": 24.8}, "isochoric_specific_heat_at_298_K_J_per_g_K": 0.352, "mean_on_site_force_constant_N_per_m": {"Ba": 77, "Mg": 112, "S": 86}, "rms_displacement_along_one_axis_at_298_K_Å": {"Ba": 0.098, "Mg": 0.099, "S": 0.1}, "rms_displacement_along_one_axis_at_0_K_Å": {"Ba": 0.039, "Mg": 0.056, "S": 0.055}, "rms_displacement_by_axis_at_298_K_Å": {"Ba": {"a": 0.101, "b": 0.093, "c": 0.099}, "Mg": {"a": 0.096, "b": 0.097, "c": 0.102}, "S": {"a": 0.101, "b": 0.098, "c": 0.101}}}, "structure": {"cell": {"a": 8.872, "b": 4.317, "c": 17.153}, "sites": [["Ba", "4c", 0.0823, 0.25, 0.2136], ["Ba", "4c", 0.2335, 0.25, 0.9547], ["Mg", "4c", 0.1233, 0.25, 0.6306], ["S", "4c", 0.0043, 0.25, 0.4011], ["S", "4c", 0.1785, 0.25, 0.7705], ["S", "4c", 0.3722, 0.25, 0.5722]], "relaxed_in": "r²SCAN+rVV10", "starting_structure": "a calculated one from the Open Quantum Materials Database"}, "ground_state": {"method": "r²SCAN+rVV10", "program": "dft", "energy_above_hull_meV_per_atom": 0, "magnetic_order": "none"}, "notes_on_the_results": {"notes": ["The zone's boundary is listed only where a wave doubles the cell. The softest mode there has 72% of its kinetic energy on Ba and 22% on S, and moves the atoms mostly along a.", "The remaining notes are on the crystal's structure and ground state.", "An estimate puts this formula's other structure higher. It rests on a stored DFT result in the DFT code's r²SCAN, shifted by a fit to the scale of the DFT code's r²SCAN+rVV10. Only the shift depends on a structure that a learned potential relaxed."]}, "run_times": {"this_property": ["r²SCAN+rVV10 single point, 98 runs: from 16 s (24 atoms, 48 k-points) to 62 s (48 atoms, 24 k-points) on 16 vCPUs, summing to 60 min.", "r²SCAN DFPT permittivity and Born charges with their ground state (24 atoms, 30 k-points, further k-points of its own for the field's response): 38 s on 16 vCPUs (AMD EPYC).", "phonopy, phonon spectrum and thermal properties from given force constants (24 atoms): 4 s on 4 vCPUs (AMD EPYC).", "phonopy, phonon density of states from given force constants (24 atoms): 3 s on 4 vCPUs (AMD EPYC).", "phonopy, phonon dispersion from given force constants (24 atoms): 2 s on 4 vCPUs (AMD EPYC).", "Together these used 16 vCPU-hours."]}}